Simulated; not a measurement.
{"fragment": "Al(C2H5)I2", "formula": "AlC2H5I2", "face": "Al₃Ta(110)", "about": "Part of a network of reactions for the thermal atomic layer deposition of Al3Ta on itself. The slab was cut from the crystal at rev-vdW-DF2's lattice (a = 3.846, c = 8.550 Å), and is 8.1 Å thick, with its lowest 57% of atoms held and Al outermost. In rev-vdW-DF2 it had the lowest surface energy of 23 endings of 9 low-index faces that aren't polar, each in its smallest cell, at chemical potentials midway between those of the film's equilibria with its two neighbouring solids. In rev-vdW-DF2's tests of this slab with Cl, CO and an adatom, a finer k-mesh than the energies' moved an energy of adsorption by up to 0.01 eV (0.7%), a wider cell (where the site was the same) by 0.01 eV (0.6%), and more held layers by 0.04 eV (2.3%), where the percentages are of those energies' mean size.", "method": "Plane-wave PAW DFT. rev-vdW-DF2 made the structures and vibrations, from starts that learned potentials proposed, and r²SCAN+rVV10, optB88-vdW and RPBE are single points on those structures. optB88-vdW is close kin to rev-vdW-DF2, so their agreement shows little, and RPBE has no dispersion, so it binds large fragments too weakly. A star marks what is adsorbed. Each fragment is alone in its cell on a clean face, where a film that grows is crowded and rough. Energies are electronic, with no zero-point energy unless they say so. The slab is Al66Ta18, with its lowest 48 atoms held, in a cell of 1.40 nm² by 27.5 Å, with a dipole correction. Its k-mesh is 2×2 shifted for structures and 3×3 for energies, which are extrapolated from a Gaussian smearing of 0.2 eV. Each energy had a search for lower electronic states. rev-vdW-DF2's also tested for a magnet, and the other methods have spin only where it found one. Free molecules and solids were relaxed in rev-vdW-DF2 too, in cells and meshes of their own, and each method has one cutoff for them and the slab. Atoms count as bonded within 1.22 times the sum of their covalent radii plus 0.1 Å, and hollows of different stacking aren't told apart. Wavenumbers are with the slab held still, so by the reduced mass the stretch of a bond to one of its atoms is too low, by up to about half where that atom is much the lighter.", "search": "The learned potential PET-MAD relaxed 112 starts, which were made by docking it at random sites. It then tried 96 changes to the lowest. Another learned potential relaxed 144 more starts. DFT relaxed 5 of the proposed structures.", "known_errors": ["Against 9 binding energies of H, O and small molecules on Ru, Rh and Ir, derived from measurements, the mean absolute error was 0.33 eV (29% of the mean size) in rev-vdW-DF2, 0.49 (43%) in r²SCAN+rVV10, 0.33 (29%) in optB88-vdW and 0.29 (25%) in RPBE. In rev-vdW-DF2, all of them were too strong. RPBE's error is mostly that of NH₃ and two alkanes, which it binds too weakly or not at all. In rev-vdW-DF2, 7 differences between them of over 0.2 eV (0.61 on average) were 25% off, and 100% had the right sign. So rev-vdW-DF2 missed our pass mark (0.2 eV and 25%, with differences under 50% off and 85% right in sign). Trends between faces are barely tested. No measured case had a halogen, a precursor or a large ligand, or was on Mo or a compound.", "In all 26 whole reactions that were checked against tabulated enthalpies (of metal halides, carbonyls and RuO₄), all four methods put the way from the gaseous precursor to the film too far uphill, by a mean 1.6 to 1.9 eV a molecule (47% to 57% of the mean size). Their spread doesn't show this error, and how it's shared among the steps is unknown.", "A random 75 early fragments were searched again, about three times as hard and from another seed. In rev-vdW-DF2 that found a state over 0.1 eV lower (3% of a mean formation energy) in 6 of them, by at most 0.8 eV. The larger ones among them had had about 50 to 65 starts on PET-MAD, where later ones have 112."], "first_starts_that_became_something_else_on_PET-MAD": {"Al(C2H5)I* + I*": 4, "Al(C2H5)* + 2 I*": 1}, "adsorption_energy_eV": {"reaction": "Al(C2H5)I2(g) → Al(C2H5)I2*", "rev-vdW-DF2": -2.26, "r²SCAN+rVV10": -2.36, "optB88-vdW": -2.24, "RPBE": -1.11, "range": "1.25 eV, 63% of their mean size (0.12 eV without RPBE)", "signs": "agree"}, "formation_energy_eV": {"reaction": "Al(solid) + 2 CH4(g) + 2 HI(g) → Al(C2H5)I2* + 2.5 H2(g)", "rev-vdW-DF2": -2.79, "r²SCAN+rVV10": -2.82, "optB88-vdW": -3.0, "RPBE": -1.43, "range": "1.57 eV, 63% of their mean size (0.21 eV without RPBE)", "signs": "agree"}, "desorption": {"about": "Whole, by detailed balance with an ideal gas, assuming that every collision sticks with no barrier, on 15 sites a nm². It may react sooner. The adsorbate's atoms vibrate harmonically on a rigid slab, with imaginary modes and those under 50 cm⁻¹ raised to that, which understates the entropy of what is loosely bound.", "°C": [200, 300, 400], "rev-vdW-DF2_zero_point_change_on_adsorbing_eV": 0.0, "free_energy_of_adsorption_at_10_Pa_eV": {"rev-vdW-DF2": [-0.82, -0.53, -0.25], "r²SCAN+rVV10": [-0.92, -0.63, -0.35], "optB88-vdW": [-0.8, -0.51, -0.23], "RPBE": [0.33, 0.61, 0.9]}, "log10_rate_constant_per_s": {"rev-vdW-DF2": [-5.1, -1.1, 1.7], "r²SCAN+rVV10": [-6.2, -1.9, 1.0], "optB88-vdW": [-4.9, -0.9, 1.9], "RPBE": [7.1, 9.0, 10.3], "range": [13.3, 10.9, 9.3], "range_without_RPBE": [1.3, 1.0, 0.9]}}, "in_rev-vdW-DF2": {"bonded": "Al to 4 Al and 1 Ta; I to 1 Al (×2)", "bonds_to_the_slab_Å": {"Al1–Ta(s)": [2.78], "Al1–Al(s)": [2.96, 3.01, 3.04, 3.1], "I9–Al(s)": [2.76], "I10–Al(s)": [2.77]}, "own_bonds_Å": {"Al1–C2": 2.0, "C2–C5": 1.53, "Al1–I9": 2.85, "Al1–I10": 2.86}, "bader_charge_e": -0.83, "bader_charges_e": {"Al1": 1.32, "C2": -0.64, "C5": 0.02, "I9": -0.72, "I10": -0.71}, "work_function_eV": {"clean": 4.01, "with_it": 4.32}, "d_band_centre_of_the_bonded_atoms_when_clean_eV": 0.47, "largest_move_of_a_slab_atom_Å": 0.12, "wavenumbers_cm-1": "15 25 40 56 81 89 93 103 134 147 189 201 240 273 550 592 898 932 989 1159 1208 1352 1380 1432 1447 2888 2903 2937 2959 2968", "poses_and_their_eV_above_it_on_the_structures_mesh": [["Al to 4 Al and 1 Ta; I to 1 Al (×2)", 0.0], ["Al to 4 Al and 1 Ta; I to 1 Al (×2)", 0.14]], "structure_Å": "Al1 0.00 0.00 1.58; C2 1.35 -0.46 2.99; H3 1.57 -1.54 2.91; H4 0.80 -0.34 3.94; C5 2.65 0.35 3.03; H6 2.45 1.43 3.13; H7 3.24 0.21 2.11; H8 3.29 0.06 3.88; I9 -1.98 -1.67 2.78; I10 -0.90 2.44 2.77; Ta(s) -0.16 0.04 -1.19; Al(s) 1.22 -2.14 -0.05; Al(s) -1.57 2.23 0.10; Al(s) -1.56 -2.14 0.09; Al(s) 1.23 2.21 -0.05"}, "run_times": ["a search for a fragment's poses with the learned potential PET-MAD (94 atoms): 1,069 s on 16 vCPUs (Intel Xeon).", "relaxations with a learned potential, and not DFT (94 atoms): 21 s on one shared H100.", "rev-vdW-DF2 relaxation of a slab, 6 runs (84 to 94 atoms): 35 to 1,166 s each on 16 vCPUs (AMD EPYC, Intel Xeon).", "rev-vdW-DF2 single point on a slab, with a search for lower electronic states, 3 runs (84 to 94 atoms): 17 to 419 s each on 16 vCPUs (AMD EPYC, Intel Xeon).", "r²SCAN+rVV10 single point on a slab, with a search for lower electronic states, 2 runs (84 to 94 atoms): 101 to 277 s each on 16 vCPUs (AMD EPYC).", "optB88-vdW single point on a slab, with a search for lower electronic states, 2 runs (84 to 94 atoms): 38 to 60 s each on 16 vCPUs (AMD EPYC).", "RPBE single point on a slab, with a search for lower electronic states, 2 runs (84 to 94 atoms): 42 to 43 s each on 16 vCPUs (AMD EPYC).", "rev-vdW-DF2 force constants of an adsorbate by finite differences in the DFT code, 2 runs (94 atoms): 724 to 1,859 s each on 16 vCPUs (Intel Xeon)."]}